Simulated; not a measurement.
{"formula": "Ni2SeS", "space_group": "Cmm2", "property": "relaxed structure and formation energy", "method": {"name": "r²SCAN", "program": "dft", "known_error": "On compounds other than oxides and halides in our tests, it missed measured formation enthalpies by 0.06 eV per atom and volumes by 1.6% on average. Its competing phases and elements may have used one too. Put on one zero, their energies agreed within 0.13 meV per atom in nine of ten, but about one magnetic run in fifty ended in another state."}, "notes": ["A learned potential took the relaxation's first steps, and DFT finished it. No distortion of lower symmetry was looked for, except any that an order of spins or orbitals brings, so the crystal may be unstable against one.", "The hull is built from a list of measured and predicted phases of these elements, in the same method. Most of those were relaxed by a learned potential and then loosely by DFT, which in a few left the potential's cell as it was.", "In our tests the cohesive energies of 22 transition metals missed by 0.4 eV per atom on average, and a compound carries its elements' errors in proportion.", "The states at the Fermi level are averaged over about 0.1 eV.", "A label such as Ni1 counts that element's sites, in the structure's order.", "Our list of phases has no other structure of this formula, so none was compared."], "values": {"formation_energy_eV_per_atom": -0.326, "energy_above_hull_meV_per_atom": 91, "cohesive_energy_eV_per_atom": 4.02, "band_gap_eV": 0.0, "states_at_fermi_level_per_eV_per_atom": 1.01, "unenhanced_sommerfeld_coefficient_mJ_per_K2_per_mol_of_atoms": 2.39, "density_g_per_cm3": 5.45, "volume_Å3_per_atom": 17.4, "magnetic_order": "none", "dimensions_of_bonding": 3, "is_polar": true, "nearest_neighbours_Å": {"Ni–S": 2.17, "Ni–Se": 2.33}, "neighbours": {"Ni1": "2 S at 2.20 Å, 2 Se at 2.33 Å and 6 Ni (1 at 2.57, 4 at 2.60 and 1 at 2.61 Å) [NiS₂Se₂ tetrahedron]", "Ni2": "2 S at 2.18 Å, 2 Se at 2.33 Å and 2 Ni at 2.57 and 2.61 Å [NiS₂Se₂ tetrahedron]", "Ni3": "2 S at 2.17 Å, 2 Se at 2.33 Å and 2 Ni at 2.60 Å [NiS₂Se₂ tetrahedron, angles 106 to 113°]", "Se": "4 Ni at 2.33 Å", "S": "4 Ni (2 at 2.17, 1 at 2.18 and 1 at 2.20 Å)"}, "lowest_mixture_of_other_formulas": [{"formula": "Ni3Se4", "space_group": "Fd-3m", "share_of_atoms": 0.438, "formation_energy_eV_per_atom": -0.368, "structure_is_from": "the Materials Project"}, {"formula": "Ni3S2", "space_group": "R32", "share_of_atoms": 0.312, "formation_energy_eV_per_atom": -0.432, "structure_is_from": "the Materials Project"}, {"formula": "NiS", "space_group": "P6_3/mmc", "share_of_atoms": 0.25, "formation_energy_eV_per_atom": -0.486}], "energy_above_that_mixture_meV_per_atom": 91}, "structure": {"cell": {"a": 7.246, "b": 7.423, "c": 5.175}, "sites": [["Ni", "2a", 0, 0, 0], ["Ni", "2a", 0, 0, 0.4963], ["Ni", "4c", 0.25, 0.25, 0.0201], ["Se", "4d", 0.2665, 0, 0.748], ["S", "4e", 0, 0.2383, 0.2512]], "relaxed_in": "r²SCAN", "before_relaxation": {"source": "a calculated one from the Open Quantum Materials Database", "space_group": "Cmm2", "cell": {"a": 7.301, "b": 7.45, "c": 5.216}, "sites": [["Ni", "2a", 0, 0, 0], ["Ni", "2a", 0, 0, 0.4961], ["Ni", "4c", 0.25, 0.25, 0.0213], ["Se", "4d", 0.2669, 0, 0.7471], ["S", "4e", 0, 0.2396, 0.2515]]}}, "notes_on_the_results": {"notes": ["Through its 2 Se and 2 S, Ni1 shares edges with 6 Ni. Through their 2 Se and 2 S, Ni2 and Ni3 each share edges with 2 Ni, and corners with 8 Ni (Ni–S/Se–Ni 105 to 113°).", "The formation energy is relative to ferromagnetic fcc Ni, trigonal Se and orthorhombic S₈.", "Weak moments appear on a coarse mesh of k-points, but the finest leaves only a net 0.11 μB in its cell of 8 atoms, which counts as a trace."]}, "run_times": {"relaxation_and_ground_state": ["The learned potential PET-OMat, first guess at the structure, which DFT may not use (8 atoms): 11 s on 4 vCPUs (Intel Xeon).", "r²SCAN single point, 11 runs (8 atoms): from 16 s (320 k-points, light settings) to 54 s (360 k-points, spin-polarised, light settings) on 4 vCPUs (AMD EPYC), summing to 6.5 min.", "r²SCAN single point, 5 runs (spin-polarised): from 24 s (16 atoms, 180 k-points, light settings) to 41 s (8 atoms, 640 k-points) on 16 vCPUs (AMD EPYC), summing to 2.7 min.", "r²SCAN relaxation, 2 runs (8 atoms, 288 k-points, spin-polarised): 23 s (6 steps) and 34 s (5 steps) on 16 vCPUs (AMD EPYC).", "r²SCAN single point with band energies (8 atoms, 320 k-points, bands at 272 k-points): 13 s on 16 vCPUs (AMD EPYC).", "Together these used 88 vCPU-minutes."]}}